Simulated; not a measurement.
{"formula": "Na2CaNpBr8", "space_group": "P2/m", "property": "electric field gradients and quadrupole couplings", "method": {"name": "r²SCAN+U (U = 1 eV on Np)", "program": "dft", "known_error": "In our tests on 74 crystals, none a known magnet or with a U, 83 quadrupole couplings lay typically 10% from the measured ones, but small ones can be far off, and in four salts with nearly degenerate d orbitals Fe's Mössbauer splittings were mostly 1.6 to 3 times too large."}, "notes": ["The gradients are for atoms at rest. Vzz is the tensor's principal value of largest size. A coupling is the size of eQVzz/h, for the isotope's tabulated quadrupole moment Q (Stone, IAEA, INDC(NDS)-0833, 2021). A site's number counts its element's sites in the structure's order.", "Spin–orbit coupling is left out, which can move the gradients at and beside Np. In our tests it moved some heavy elements' by next to nothing, and Bi's in Bi₂Se₃ by over half.", "The gradients are those of the magnetic state, whose order, uneven filling of the orbitals or slight distortion can give a site a gradient or an asymmetry that the structure's symmetry forbids. Where it makes a site's atoms differ, the largest is given. An NQR line leaves out the hyperfine field of that order, which would split it.", "The remaining notes are on the crystal's structure and ground state.", "The ground state's moments on neptunium are the spins alone, without the orbital moments that spin–orbit coupling brings. The real moments on neptunium, and their order, may be quite different, or they may vanish.", "r²SCAN+U can choose the wrong magnetic order, or give one to a crystal that really has none."], "caution": "Some of these results are doubtful; see the notes after them.", "values": {"sites": {"Na": {"Vzz_1e21_V_per_m2": 0.75, "asymmetry": 0.13, "isotope": "23Na", "quadrupole_coupling_size_MHz": 1.88, "highest_NQR_line_MHz": 0.945}, "Ca": {"Vzz_1e21_V_per_m2": -3.84, "asymmetry": 0.34, "isotope": "43Ca", "quadrupole_coupling_size_MHz": 3.79, "highest_NQR_line_MHz": 0.802}, "Np": {"Vzz_1e21_V_per_m2": null}, "Br1": {"Vzz_1e21_V_per_m2": 6.78, "asymmetry": 0.95, "Vzz_axis": "towards a neighbouring Ca", "isotope": "79Br", "quadrupole_coupling_size_MHz": 50.6, "highest_NQR_line_MHz": 28.9}, "Br2": {"Vzz_1e21_V_per_m2": 14.4, "asymmetry": 0.29, "Vzz_axis": "towards a neighbouring Np", "isotope": "79Br", "quadrupole_coupling_size_MHz": 108, "highest_NQR_line_MHz": 54.6}, "Br3": {"Vzz_1e21_V_per_m2": -12.7, "asymmetry": 0.79, "Vzz_axis": "at 88° to its shortest bond (to Np)", "isotope": "79Br", "quadrupole_coupling_size_MHz": 94.9, "highest_NQR_line_MHz": 52.2}}}, "structure": {"cell": {"a": 6.635, "b": 8.666, "c": 6.998, "beta": 93.1}, "sites": [["Na", "2i", 0, 0.2366, 0], ["Ca", "1g", 0.5, 0, 0.5], ["Np", "1h", 0.5, 0.5, 0.5], ["Br", "2m", 0.2389, 0, 0.1751], ["Br", "2n", 0.2444, 0.5, 0.1752], ["Br", "4o", 0.2712, 0.2656, 0.6546]], "relaxed_in": "r²SCAN+U (U = 1 eV on Np)", "starting_structure": "a calculated one from the Alexandria database"}, "ground_state": {"method": "r²SCAN+U", "program": "dft", "energy_above_hull_meV_per_atom": 28, "magnetic_order": "antiferromagnetic", "kind_of_order_is_decided_in_this_method": false}, "notes_on_the_results": {"notes": ["In 10²¹ V/m², Vzz comes out as +7.56 (asymmetry 0.13) at Np. That isn't given as a value, since the f shell may be partly filled, and this calculation can't be relied on for which of its orbitals are filled.", "By Löwdin's projections, Br1's p orbital along the axis of Vzz holds 1.84 electrons, and the two across it 1.92 each on average; Br2's p orbital along the axis of Vzz holds 1.70 electrons, and the two across it 1.86 each on average; Br3's p orbital along the axis of Vzz holds 1.86 electrons, and the two across it 1.75 each on average. These counts move charge from anions to cations, so they compare only between sites with like neighbours, and to about 0.03 electron. In our tests an imbalance of under 0.2 electron followed the gradient poorly.", "Where the asymmetry is near 1, Vzz's sign and axis say little.", "The remaining notes are on the crystal's structure and ground state.", "The magnetic order is undecided, since the lowest states are too close to rank with confidence.", "The electrons with a U may settle in several states, and this is the lowest that a search found in this cell."]}, "run_times": {"this_property": ["r²SCAN+U single point with electric field gradients (24 atoms, 54 k-points, spin-polarised): 51 s on 16 vCPUs (Intel Xeon).", "r²SCAN+U single point (24 atoms, 54 k-points, spin-polarised): 60 s on 16 vCPUs (Intel Xeon).", "Together these used 30 vCPU-minutes."]}}